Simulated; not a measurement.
{"formula": "KCuAuBr6", "space_group": "P1", "property": "magnetic ground state among collinear orders", "method": {"name": "r²SCAN+rVV10", "program": "dft", "known_error": "On insulators without a U in our tests, it told rightly whether a magnet has a net moment or is an antiferromagnet in 124 of 135, missed measured ordered moments by 0.4 μB on average, and gave an order to 9 of 22 that really have none. Its competing phases and elements may have used any of our builds. Put on one zero, their energies agreed within 0.13 meV per atom in nine of ten, but about one magnetic run in fifty ended in another state."}, "notes": ["The moments are spins alone, and a site's is that within a sphere whose radius is about 0.4 of its atom's shortest bond.", "A label such as Br1 counts that element's sites, in the structure's order.", "The values with spin–orbit coupling rest on a further run, with no atom moved and the spins started along c. All the others leave it out.", "r²SCAN binds monovalent Cu in halides too weakly against divalent Cu and the metal, by 0.3 to 0.5 eV for each Cu atom in our tests against measurement. So it makes the real CuCl, CuBr and CuI unstable, and halides with less Cu too stable.", "Without a U, the gap in r²SCAN+rVV10 of a compound with moments on an open d shell can be several times too narrow."], "caution": "Some of these results are doubtful; see the notes after them.", "structure": {"cell": {"a": 5.249, "b": 6.021, "c": 9.331, "alpha": 92.78, "beta": 91.77, "gamma": 106.68}, "sites": [["K", "1a", 0, 0, 0], ["Cu", "1a", 0.77, 0.5224, 0.2976], ["Au", "1a", 0.4299, 0.5778, 0.6173], ["Br", "1a", 0.2074, 0.7179, 0.2328], ["Br", "1a", 0.4196, 0.2645, 0.4337], ["Br", "1a", 0.4611, 0.9012, 0.7914], ["Br", "1a", 0.6235, 0.3381, 0.0695], ["Br", "1a", 0.8284, 0.8015, 0.4996], ["Br", "1a", 1.0285, 0.3491, 0.7235]], "relaxed_in": "r²SCAN+rVV10", "starting_structure": "a calculated one from the Alexandria database"}, "values": {"magnetic_order": "antiferromagnetic", "kind_of_order_is_decided_in_this_method": false, "net_moment_μB_per_formula_unit": 0.0, "site_moments_μB": {"Cu": [0.48, -0.48], "Br1": [0.1, -0.1], "Br2": [0.07, -0.07], "Br4": [0.08, -0.08], "Br5": [0.08, -0.08]}, "with_spin_orbit": {"sizes_of_spin_moments_μB": {"Cu": 0.48}}, "without_it_on_the_same_k_points": {"sizes_of_spin_moments_μB": {"Cu": 0.48}}, "list_of_orders": [{"order": "the ground state's order (spins opposed in all of the Cu–Cu pairs at 5.25 Å, all at 6.02 Å and all at 9.33 Å)", "energy_meV_per_magnetic_atom": -0.8}, {"order": "spins opposed in all of the Cu–Cu pairs at 5.25 Å, all at 6.02 Å and none at 9.33 Å", "energy_meV_per_magnetic_atom": -0.1}, {"order": "spins opposed in all of the Cu–Cu pairs at 5.25 Å, none at 6.02 Å and none at 9.33 Å", "energy_meV_per_magnetic_atom": -0.1}, {"order": "parallel spins", "energy_meV_per_magnetic_atom": 0}]}, "ground_state": {"method": "r²SCAN+rVV10", "program": "dft", "energy_above_hull_meV_per_atom": 72}, "notes_on_the_results": {"notes": ["By their coarse meshes of k-points, the list's energies can be several meV off.", "The crystal's relaxation moved far from the starting structure.", "Started from a learned potential's guess instead, DFT relaxes the crystal into another form, with space group P1 and 30.35 Å³ per atom, which is 21 meV per atom lower, and which the energy above the hull doesn't count. That form is antiferromagnetic, with moments of up to 0.47 μB within atomic spheres.", "The magnetic order is undecided, since the lowest states are too close to rank with confidence. One of them has a net moment of 1.0 μB per formula unit, and the values are for another. Spins are opposed in all of the Cu–Cu pairs at 5.25 Å and in all at 6.02 Å. The spins form alternating (1 −1 1) layers, 4.0 Å apart.", "This is the lowest state found from 13 collinear starts. The list's distances and energies, per Cu, are from rougher runs with fewer k-points, on the structure relaxed from parallel spins. With the full k-points, and relaxed only where that promised a gain, this state lies 0.8 meV per Cu below parallel spins. Relaxing this order promised next to no gain, so its structure is the one to which the parallel start relaxed. The gap depends on the order: in r²SCAN+rVV10 and on the same k-points, another state, with a net moment of 1.0 μB per formula unit, has a gap that is 0.10 eV narrower. The list leaves out further states, from +0.3 up."]}}